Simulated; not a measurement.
{"formula": "SrCa5Po6", "space_group": "C2/m", "property": "electric field gradients and quadrupole couplings", "method": {"name": "r²SCAN+rVV10", "program": "dft", "known_error": "In our tests on 74 crystals, 83 quadrupole couplings of various elements lay typically 10% from the measured ones, and within 25% four times in five, though small ones can be far off."}, "notes": ["The gradients are for atoms at rest. Vzz is the tensor's principal value of largest size. A coupling is the size of eQVzz/h, for the isotope's tabulated quadrupole moment Q (Stone, IAEA, INDC(NDS)-0833, 2021). A site's number counts its element's sites in the structure's order.", "Spin–orbit coupling is left out, which can move the gradients at and beside Po. In our tests it moved some heavy elements' by next to nothing, and Bi's in Bi₂Se₃ by over half.", "We haven't compared a gradient at Po1 and Po2 with measurement, so the known error doesn't cover it.", "The remaining notes are on the crystal's structure and ground state.", "Nearly all the compounds of Po from which the hull is built are copies of like elements' compounds, so a missing competing phase is likelier than usual.", "Without spin–orbit coupling, the gap in r²SCAN+rVV10 of a compound of Pb, Bi or Po can be far wider than the real one, as it is in PbTe and Bi₂Te₃.", "With spin–orbit coupling a gap in r²SCAN+rVV10 is usually too narrow, so it needn't be nearer the real one than the gap without."], "structure": {"cell": {"a": 8.027, "b": 13.902, "c": 8.025, "beta": 109.49}, "sites": [["Sr", "2a", 0, 0, 0], ["Ca", "2d", 0, 0.5, 0.5], ["Ca", "4g", 0, 0.3326, 0], ["Ca", "4h", 0, 0.1646, 0.5], ["Po", "4i", 0.2562, 0, 0.7463], ["Po", "8j", 0.2447, 0.3297, 0.7455]], "relaxed_in": "r²SCAN+rVV10", "starting_structure": "a guess, made by putting other elements into another crystal's structure, with its cell estimated from like compounds, by learned potentials and a fit to DFT's volumes"}, "values": {"sites": {"Sr": {"Vzz_1e21_V_per_m2": 0.11, "asymmetry": 0.69, "isotope": "87Sr", "quadrupole_coupling_size_MHz": 0.811, "highest_NQR_line_MHz": 0.13}, "Ca1": {"Vzz_1e21_V_per_m2": -0.6, "asymmetry": 0.26, "Vzz_axis": "towards a neighbouring Po", "isotope": "43Ca", "quadrupole_coupling_size_MHz": 0.592, "highest_NQR_line_MHz": 0.126}, "Ca2": {"Vzz_1e21_V_per_m2": -0.073, "asymmetry": 0.4, "Vzz_axis": "at 59° to its shortest bond (to Po)", "isotope": "43Ca", "quadrupole_coupling_size_MHz": 0.072, "highest_NQR_line_MHz": 0.015}, "Ca3": {"Vzz_1e21_V_per_m2": 0.31, "asymmetry": 0.08, "Vzz_axis": "towards a neighbouring Po", "isotope": "43Ca", "quadrupole_coupling_size_MHz": 0.31, "highest_NQR_line_MHz": 0.066}, "Po1": {"Vzz_1e21_V_per_m2": -6.09, "asymmetry": 0.43}, "Po2": {"Vzz_1e21_V_per_m2": -5.8, "asymmetry": 0.25}}}, "ground_state": {"method": "r²SCAN+rVV10", "program": "dft", "energy_above_hull_meV_per_atom": 5, "magnetic_order": "none"}, "run_times": {"this_property": ["r²SCAN+rVV10 single point with electric field gradients (12 atoms, 96 k-points): 22 s on 16 vCPUs (Intel Xeon)."]}}